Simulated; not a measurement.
{"step": "Co(C2H5)Cl* + H* → CoCl* + C2H6*", "face": "Co(0001)", "about": "Part of a network of reactions for the thermal atomic layer deposition of Co on itself. The slab was cut from the crystal at rev-vdW-DF2's lattice (a = 2.478, c = 4.003 Å), and is 6.0 Å thick, with its lowest 50% of atoms held. It's a magnet in rev-vdW-DF2, with up to 1.7 μB on an atom, and the learned potentials that proposed its structures take no spin. In rev-vdW-DF2's tests of this slab with Cl, CO and an adatom, a finer k-mesh than the energies' moved an energy of adsorption by up to 0.02 eV (1.2%), a wider cell (where the site was the same) by 0.01 eV (0.7%), and more held layers by 0.02 eV (0.9%), where the percentages are of those energies' mean size. r²SCAN+rVV10 makes the clean slab a stronger magnet than rev-vdW-DF2 does (1.80 μB an atom against 1.67), and can stand apart on it: counted from CH₄ and H₂, it puts a C atom 0.67 eV higher, against at most 0.13 on the pure metals without spin.", "method": "Plane-wave PAW DFT in our DFT code. rev-vdW-DF2 made the structures and vibrations, from starts that learned potentials proposed, and r²SCAN+rVV10, optB88-vdW and RPBE are single points on those structures. optB88-vdW is close kin to rev-vdW-DF2, so their agreement shows little, and RPBE has no dispersion, so it binds large fragments too weakly. A star marks what is adsorbed. Each fragment is alone in its cell on a clean face, where a film that grows is crowded and rough. Energies are electronic, with no zero-point energy unless they say so. The slab is Co64, with its lowest 32 atoms held, in a cell of 0.85 nm² by 22.5 Å, with a dipole correction. Its k-mesh is 2×2 shifted for structures and 3×3 shifted for energies, which are extrapolated from a Gaussian smearing of 0.2 eV. Each energy had a search for lower electronic states. rev-vdW-DF2's also tested for a magnet, and the other methods have spin only where it found one. Wavenumbers are with the slab held still, so by the reduced mass the stretch of a bond to one of its atoms is too low, by up to about half where that atom is much the lighter. Reactants and products are each at their lowest found, and apart, from runs that aren't among those timed here. Atoms count as bonded within 1.22 times the sum of their covalent radii plus 0.1 Å, and hollows of different stacking aren't told apart.", "search": "The learned potential PET-MAD began 18 scans and 40 guesses with the bonds half made, and refined the lowest, which it also tried at 24 other places. Another learned potential climbed from 32 copies of the lowest tops. DFT tried 3 of the lowest paths, and a lower one may exist. Moves between sites and conformers are taken to be faster than the step. One calculator jumped between all these structures, which is the likely cause of any warning on its trajectory's energy.", "known_errors": ["Against 15 barriers of small molecules on Ru, Rh, Ir and NiAl, derived from measurements (three are those of functionals that match molecular beams, one of them RPBE), the mean absolute error was 0.41 eV (46% of the mean size) in rev-vdW-DF2, 0.50 (55%) in r²SCAN+rVV10, 0.35 (39%) in optB88-vdW and 0.16 (18%) in RPBE. On average rev-vdW-DF2 put the 7 from the gas 0.56 eV (77%) too low, the 5 splittings on the surface 0.29 eV (31%) too low and the 3 recombinations 0.28 eV (22%) too high. In rev-vdW-DF2, 29 differences between them of over 0.2 eV (0.87 on average) were 58% off, and 86% had the right sign. So rev-vdW-DF2 missed our pass mark (0.2 eV and 25%, with differences under 50% off and 85% right in sign). RPBE met it. Trends between faces are barely tested. No measured case had a halogen, a precursor or a large ligand, or was on Mo or a silicide.", "In all 26 whole reactions that were checked against tabulated enthalpies (of metal halides, carbonyls and RuO₄), all four methods put the way from the gaseous precursor to the film too far uphill, by a mean 1.6 to 1.9 eV a molecule (47% to 57% of the mean size). Their spread doesn't show this error, and how it's shared among the steps is unknown.", "A random 162 steps were searched again on PET-MAD alone, about three times as hard and from another seed. In rev-vdW-DF2 its top was over 0.1 eV lower (about 14% of a typical barrier) in 24, and that much higher in 11. Only 10 of the lower ones were converged saddles that lead to the products, and those were at most 0.5 eV lower.", "As a test of the program alone, VASP made r²SCAN+rVV10 single points on the same structures for 1099 steps of smaller fragments without spin. Its barriers differed from our DFT code's by a mean 0.004 eV (0.6% of their mean size), and by at most 0.03."], "outcome": "The top is a saddle that was converged on DFT's forces, with a negative curvature along its mode. DFT relaxations from its two sides gave the structures before and after it. Those could stop at 0.05 eV/Å, so either may be a shelf and no true minimum. It's the highest point of a path of several stages, not all of which DFT followed.", "top_above_the_reactants_eV": {"rev-vdW-DF2": 0.71, "r²SCAN+rVV10": 0.95, "optB88-vdW": 0.67, "RPBE": 0.49, "range": "0.46 eV, 65% of their mean size (0.28 eV without RPBE)"}, "reaction_energy_eV": {"rev-vdW-DF2": 0.2, "r²SCAN+rVV10": 0.21, "optB88-vdW": 0.07, "RPBE": -0.52, "range": "0.73 eV, 292% of their mean size (0.14 eV without RPBE)", "signs": "differ, but only by RPBE's"}, "rates": {"about": "By transition-state theory, at kT/h over the highest in free energy of the top and the two sides, with no tunnelling, diffusion or count of equivalent paths. Where two fragments meet, a constant is per site, and is to be multiplied by both coverages. The adsorbate's atoms vibrate harmonically on a rigid slab, with imaginary modes and those under 50 cm⁻¹ raised to that, which understates the entropy of what is loosely bound.", "°C": [200, 300, 400], "forward": {"rev-vdW-DF2_zero_point_change_to_the_top_eV": 0.0, "rev-vdW-DF2_prefactor_over_the_top_at_300_°C_per_s": "3.1e+13", "log10_rate_constant_per_s": {"rev-vdW-DF2": [5.8, 7.2, 8.2], "r²SCAN+rVV10": [3.3, 5.1, 6.4], "optB88-vdW": [6.3, 7.6, 8.5], "RPBE": [8.2, 9.2, 9.9], "range": [4.9, 4.1, 3.5], "range_without_RPBE": [3.0, 2.5, 2.1]}}, "backward": {"rev-vdW-DF2_zero_point_change_to_the_top_eV": -0.14, "rev-vdW-DF2_prefactor_over_the_top_at_300_°C_per_s": "1.5e+11", "log10_rate_constant_per_s": {"rev-vdW-DF2": [7.3, 8.0, 8.5], "r²SCAN+rVV10": [4.8, 5.9, 6.7], "optB88-vdW": [6.3, 7.2, 7.8], "RPBE": [1.9, 3.5, 4.7], "range": [5.4, 4.5, 3.8], "range_without_RPBE": [2.5, 2.1, 1.8]}}}, "in_rev-vdW-DF2": {"apart": {"Co(C2H5)Cl*": "Co to 4 Co; C to 1 Co; Cl to 1 Co", "H*": "H to 3 Co", "CoCl*": "Co to 3 Co", "C2H6*": "no bond to the slab"}, "along_the_path": {"before": {"eV_against_the_top_on_the_structures_mesh": -0.1, "parting_Co1–C2_Å": 1.98, "forming_C2–H10_Å": 2.15, "bonded": "Co to 3 Co; Cl to 1 Co; H to 1 Co"}, "top": {"eV_against_the_top_on_the_structures_mesh": 0.0, "parting_Co1–C2_Å": 2.03, "forming_C2–H10_Å": 1.63, "bonded": "Co to 3 Co; Cl to 1 Co; H to 1 Co"}, "after": {"eV_against_the_top_on_the_structures_mesh": -0.51, "parting_Co1–C2_Å": 2.66, "forming_C2–H10_Å": 1.13, "bonded": "Co to 4 Co; Cl to 1 Co"}}, "at_the_top": {"bonds_to_the_slab_Å": {"Co1–Co(s)": [2.27, 2.27, 2.56], "Cl9–Co(s)": [2.32], "H10–Co(s)": [1.81]}, "own_bonds_Å": {"Co1–C2": 2.03, "C2–C5": 1.52, "Co1–Cl9": 2.25, "Co1–H10": 1.54}, "bader_charge_e": -0.3, "bader_charges_e": {"Co1": 0.41, "C2": -0.17, "C5": 0.04, "Cl9": -0.54}, "work_function_eV": {"clean": 5.21, "with_it": 4.68}, "d_band_centre_of_the_bonded_atoms_when_clean_eV": -1.39, "moment_of_the_cell_μB": {"clean": 106.89, "with_it": 107.98}, "largest_move_of_a_slab_atom_Å": 0.15, "wavenumbers_cm-1": "540i 43 53 57 78 109 140 173 183 205 269 331 369 447 646 879 916 999 1110 1206 1359 1373 1434 1435 1748 2906 2927 2971 2984 3000", "structure_Å": "Co1 0.00 0.00 1.78; C2 1.03 -0.59 3.43; H3 1.06 0.44 3.83; H4 0.15 -1.13 3.83; C5 2.33 -1.33 3.70; H6 2.31 -2.35 3.27; H7 2.49 -1.43 4.78; H8 3.19 -0.80 3.27; Cl9 -1.87 1.07 2.46; H10 1.34 -0.77 1.85; Co(s) -0.86 -1.04 -0.04; Co(s) 0.47 1.27 -0.04; Co(s) 1.65 -0.95 0.08; Co(s) -2.03 1.17 0.15"}}, "run_times": ["a search for a fragment's poses with the learned potential PET-MAD (73 atoms): 456 s on 16 vCPUs (AMD EPYC).", "a search for a step's saddles with the learned potential PET-MAD (74 atoms): 2,728 s on 16 vCPUs (Intel Xeon).", "rev-vdW-DF2 search for a saddle and its ends in our DFT code, with the learned potential PET-MAD choosing the steps, 2 runs (74 atoms): 1,101 to 1,355 s each on 16 vCPUs (AMD EPYC, Intel Xeon).", "rev-vdW-DF2 relaxation of a slab in our DFT code (64 atoms): 82 s on 16 vCPUs (Intel Xeon).", "rev-vdW-DF2 single point on a slab in our DFT code, with a search for lower electronic states, 3 runs (64 to 74 atoms): 135 to 294 s each on 16 vCPUs (AMD EPYC, Intel Xeon).", "r²SCAN+rVV10 single point on a slab in our DFT code, with a search for lower electronic states, 2 runs (64 to 74 atoms): 241 to 657 s each on 16 vCPUs (AMD EPYC).", "optB88-vdW single point on a slab in our DFT code, with a search for lower electronic states, 2 runs (64 to 74 atoms): 277 to 436 s each on 16 vCPUs (Intel Xeon).", "RPBE single point on a slab in our DFT code, with a search for lower electronic states, 2 runs (64 to 74 atoms): 124 to 183 s each on 16 vCPUs (AMD EPYC).", "searches for saddles and their ends with a learned potential, and not DFT (74 atoms): 25 s on one shared H100.", "rev-vdW-DF2 force constants of an adsorbate by finite differences in our DFT code, 2 runs (74 atoms): 582 to 1,102 s each on 16 vCPUs (AMD EPYC, Intel Xeon)."]}